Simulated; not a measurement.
{"subject": "a clean grain boundary", "material": "Rh (fcc)", "boundary": "Σ51 (551)[1-10] symmetric tilt boundary", "method": "Plane-wave PAW DFT in our DFT code, at 0 K, without vibrations or spin–orbit coupling. The cell is a periodic bicrystal of 46 atoms, with two equivalent boundaries about 12 Å apart. r²SCAN relaxed its atoms (to 0.01 eV/Å, from a shaken start in place of the program's test for saddles) and its third vector, with the other two held at r²SCAN's bulk lattice. The boundary's energy is the bicrystal's excess over the perfect crystal, on the same k-points in the plane. The work of separation is the energy to part one boundary into two faces in the same repeat, so it has no plastic work and no larger reconstruction. The faces are as the cut leaves them, and may keep part of the boundary. r²SCAN relaxed the faces on a coarser mesh, and their energy is on the bicrystal's. The values in PBEsol and RPBE are single points on r²SCAN's structures, scaled evenly to each method's own bulk volume. The bicrystal's mesh has 128 k-points, a Gaussian smearing of 0.15 eV is extrapolated to none, and the smooth cutoff's middle is 450 eV in r²SCAN, 450 eV in PBEsol and 450 eV in RPBE. The search for lower electronic states was on for these energies.", "search": "Potentials only proposed the structures. 1,090 trials, many with annealing, varied the grains' slide and the boundary's number of atoms, in repeats of up to 2 coincidence cells. Most ran on the learned potential NEP89, and the learned potential PET-MAD ranked the best. The first two searches, which were independent, ended on the same energy. r²SCAN relaxed 3 candidates, and this is the lowest that ended soundly, or the simplest within 0.003 J/m² plus 0.7% of it. The cut is the weakest that the potential found among 24 flat and wavy ones, with the two weakest compared in r²SCAN.", "lab_check": "This sort missed its lab check, of clean boundaries in metals. The median of three of our higher-energy boundaries stood for a polycrystal. The energies were measured hot, and ours are at 0 K. Works of separation are unchecked.", "our_tests": "These are of samples from all our crystals. Of 62 boundaries searched again, about three times as long and from other seeds, 4 fell by 3 to 5% in energy and no other by over 1%. In 30, grains 1.7 times as thick changed the energy by 1.3% on average (at most 6.5%), and the excess volume by 0.03 Å (10% of its mean). Relaxing 13 again, with no symmetry and the program's own tolerances and test for saddles, left 12 within 0.5%, while one grain of the other transformed. On six, VASP's r²SCAN was within 3% of our DFT code's in the work of separation, and in the energy within 4%, or 0.003 J/m² for a twin of 0.02.", "geometry": {"relation": "The upper grain is the lower one turned by 180° about the boundary's normal.", "disorientation_deg": 16.1, "lower_grain's_directions": {"x": "[1-10]", "y": "[1 1 -10]"}, "r²SCAN_lattice_constants_A": [3.801, 3.801, 3.801], "in_series": ["symmetric tilt about [1-10], at 163.9° (the tilt angle, which is 0° on (001))"]}, "boundary_energy_J_m2": {"r²SCAN": 1.31, "PBEsol": 1.466, "RPBE": 1.187}, "work_of_separation_J_m2": {"r²SCAN": 3.93, "PBEsol": 4.25, "RPBE": 3.07}, "agreement": "The methods agree on the sign of the boundary's energy, and span 21% of r²SCAN's value. The methods agree on the sign of the work of separation, and span 30% of r²SCAN's value.", "r²SCAN_form": {"about": "A bond joins atoms within 3.24 Å. An atom is disturbed if its nearest shells, of twelve or more atoms, lie, as a root mean square, over a tenth of the shortest bond from their places in either grain. A hole's radius is the distance from its middle to the nearest nucleus. Counts are for one boundary.", "excess_volume_A3_per_A2": 0.24, "repeat_in_coincidence_cells": 1, "repeat's_area_A2": 25.8, "the_boundary's_plane_is": "a mirror", "disturbed_atoms_per_nm2": 42.7, "net_bonds_missing_per_nm2": 27.1, "bonds_cut_in_separation_per_nm2": 42.7, "shortest_distances_A": {"bicrystal": {"Rh–Rh": 2.37}, "bulk": {"Rh–Rh": 2.69}}, "roomiest_hole's_radius_A": {"bicrystal": 2.05, "bulk": 1.9}}, "r²SCAN_sites": {"about": "The 7 most disturbed of the boundary's unlike sites, and then the bulk's.", "columns": ["element", "height_over_the_boundary_A", "in_each_repeat", "bonds", "shortest_bond_A", "mean_bond_A", "voronoi_volume_A3", "bader_charge_e"], "rows": [["Rh", 0.0, 1, 9, 2.37, 2.62, 14.6, 0.0], ["Rh", 0.0, 1, 8, 2.37, 2.62, 15.6, 0.05], ["Rh", 1.27, 2, 11, 2.54, 2.66, 13.9, 0.0], ["Rh", 2.28, 2, 11, 2.65, 2.68, 14.4, -0.02], ["Rh", 1.75, 2, 11, 2.56, 2.67, 13.9, -0.01], ["Rh", 0.0, 1, 13, 2.69, 2.76, 14.4, -0.03], ["Rh", 3.25, 2, 11, 2.66, 2.69, 14.5, 0.0], ["Rh", "bulk", null, 12, 2.69, 2.69, 13.7, 0.0]]}, "r²SCAN_other_forms": [{"repeat_in_coincidence_cells": 1, "boundary_energy_J_m2": 1.338, "excess_volume_A3_per_A2": 0.21}, {"repeat_in_coincidence_cells": 1, "boundary_energy_J_m2": 1.392, "excess_volume_A3_per_A2": 0.29}], "r²SCAN_structure": {"about": "The relaxed bicrystal, in Cartesian Å. One boundary lies at z = 12.49, and the other at about 0.", "cell": [[2.687, 0.0, 0.0], [-1.344, 9.596, 0.0], [0.0, 0.0, 24.971]], "atoms": ["Rh 0.00 1.95 0.00", "Rh 0.00 4.92 0.00", "Rh 1.34 9.18 0.00", "Rh 1.34 6.90 1.27", "Rh 1.34 3.26 1.75", "Rh 0.00 9.01 2.28", "Rh 0.00 5.27 2.82", "Rh 0.00 1.50 3.25", "Rh 1.34 7.34 3.90", "Rh 1.34 3.57 4.37", "Rh 0.00 9.43 4.90", "Rh 0.00 5.65 5.47", "Rh 0.00 1.87 5.95", "Rh 1.34 7.72 6.54", "Rh 1.34 3.94 7.02", "Rh 1.34 0.17 7.59", "Rh 0.00 6.03 8.11", "Rh 0.00 2.26 8.58", "Rh 1.34 8.10 9.24", "Rh 1.34 4.32 9.66", "Rh 1.34 0.59 10.21", "Rh 0.00 6.34 10.74", "Rh 0.00 2.70 11.22", "Rh 0.00 0.42 12.49", "Rh 1.34 7.65 12.49", "Rh 1.34 4.68 12.49", "Rh 0.00 2.70 13.75", "Rh 0.00 6.34 14.23", "Rh 1.34 0.59 14.76", "Rh 1.34 4.32 15.31", "Rh 1.34 8.10 15.73", "Rh 0.00 2.26 16.39", "Rh 0.00 6.03 16.86", "Rh 1.34 0.17 17.39", "Rh 1.34 3.94 17.95", "Rh 1.34 7.72 18.43", "Rh 0.00 1.87 19.02", "Rh 0.00 5.65 19.50", "Rh 0.00 9.43 20.07", "Rh 1.34 3.57 20.60", "Rh 1.34 7.34 21.07", "Rh 0.00 1.50 21.72", "Rh 0.00 5.27 22.15", "Rh 0.00 9.01 22.69", "Rh 1.34 3.26 23.23", "Rh 1.34 6.90 23.70"]}, "notes_on_the_results": {"doubts": ["In r²SCAN the cleaved cell is spin-polarised."]}, "run_times": ["search for the boundary's low forms, on the learned potential NEP89 (in LAMMPS) and the learned potential PET-MAD, 2 runs: 304 to 465 s each on 16 vCPUs (AMD EPYC, Intel Xeon).", "r²SCAN relaxation of the bulk, in our DFT code (1 atoms): 15 s on 16 vCPUs (AMD EPYC).", "r²SCAN relaxation of one form of the boundary, with single points of it and of the perfect crystal, in our DFT code, 3 runs (44 to 48 atoms): 104 to 161 s each on 16 vCPUs (AMD EPYC).", "r²SCAN single points of the bicrystal and the perfect crystal, in our DFT code, 3 runs (44 to 48 atoms): 651 to 694 s each on 16 vCPUs (AMD EPYC).", "search for the weakest cut, on the learned potential PET-MAD (46 atoms): 64 s on 16 vCPUs (AMD EPYC).", "r²SCAN relaxation and single point of the cleaved cell, in our DFT code, 2 runs (46 atoms): 1,299 to 3,118 s each on 16 vCPUs (AMD EPYC).", "PBEsol relaxation of the bulk, in our DFT code (1 atoms): 12 s on 16 vCPUs (AMD EPYC).", "PBEsol single points of the bicrystal and the perfect crystal, in our DFT code (23 atoms): 341 s on 16 vCPUs (AMD EPYC).", "PBEsol single point of the cleaved cell, in our DFT code (46 atoms): 256 s on 16 vCPUs (AMD EPYC).", "RPBE relaxation of the bulk, in our DFT code (1 atoms): 13 s on 16 vCPUs (AMD EPYC).", "RPBE single points of the bicrystal and the perfect crystal, in our DFT code (23 atoms): 306 s on 16 vCPUs (AMD EPYC).", "RPBE single point of the cleaved cell, in our DFT code (46 atoms): 222 s on 16 vCPUs (AMD EPYC)."]}